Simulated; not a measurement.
{"formula": "ZrPd2Cu", "space_group": "Pmmn", "property": "Bader charges", "method": {"name": "r²SCAN, with Bader's analysis of the density", "program": "our DFT code", "known_error": "In our tests on over 100 crystals, our DFT code's and VASP's mean charges of an element differed by 0.01 e in the median, and by about 0.3 e at most, in perchlorates, where our DFT code's match a calculation with all the electrons."}, "notes": ["A Bader charge is not an oxidation state: in a salt it's usually smaller, and in an alloy it also counts how the atoms share the space.", "Our own script averages the atoms' charges, and gives any maximum of the density on a bond between two like atoms of a non-metal or metalloid to those atoms.", "Electrons between the atoms, as in an electride, count as an atom's unless the density has a maximum there."], "values": {"mean_charges_e": {"Zr": 1.75, "Pd": -0.77, "Cu": -0.2}, "mean_basin_volumes_Å3": {"Zr": 12.8, "Pd": 18.0, "Cu": 13.4}}, "structure": {"origin_choice": 2, "cell": {"a": 4.591, "b": 5.566, "c": 4.865}, "sites": [["Zr", "2a", 0.25, 0.25, 0.1551], ["Pd", "4e", 0.25, 0.5001, 0.6726], ["Cu", "2b", 0.25, 0.75, 0.1902]], "relaxed_in": "r²SCAN", "starting_structure": "a calculated one from the Alexandria database"}, "ground_state": {"method": "r²SCAN", "program": "our DFT code", "energy_above_hull_meV_per_atom": 24, "magnetic_order": "none"}, "run_times": {"this_property": ["Our DFT code, r²SCAN single point with Bader charges (8 atoms, 756 k-points): 31 s on 4 vCPUs (AMD EPYC)."]}}